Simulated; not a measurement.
{"formula": "Ti2AuIn", "space_group": "P4/mmm", "property": "Mössbauer parameters", "of": {"nucleus": "197Au"}, "method": {"name": "r²SCAN", "program": "dft", "known_error": "Those of linear gold(I) were 11 to 38% too small, and those of square-planar gold(III) up to 1.9 mm/s off, most of all where the measured one is near zero. These runs use the DFT code's usual PAW data, as the ground state did."}, "notes": ["The hyperfine field rests on the calculated magnetic order, leaves out its orbital and dipolar parts, which can be as large, and isn't given as a value. It has hardly been tested at this nucleus, and may be several times off.", "Spin–orbit coupling is left out, which can move the gradients at and beside Au and In. In our tests it moved some heavy elements' by next to nothing, and Bi's in Bi₂Se₃ by over half.", "The gradients are those of the magnetic state, whose order, uneven filling of the orbitals or slight distortion can give a site a gradient or an asymmetry that the structure's symmetry forbids.", "The line was fitted to shifts from −1.47 to +2.45 mm/s, so one outside that range may be further off.", "The remaining notes are on the crystal's structure and ground state.", "r²SCAN can give a metal moments that are too large, or that the real one lacks, and can choose the wrong order."], "caution": "The crystal's structure or ground state is in some doubt; see the notes after the results.", "structure": {"cell": {"a": 4.09, "c": 4.278}, "sites": [["Ti", "2e", 0, 0.5, 0.5], ["Au", "1a", 0, 0, 0], ["In", "1c", 0.5, 0.5, 0]], "relaxed_in": "r²SCAN", "starting_structure": "a calculated one from the Alexandria database"}, "values": {"sites": {"Au": {"isomer_shift_mm_per_s": null, "quadrupole_splitting_mm_per_s": -2.92, "Vzz_1e21_V_per_m2": -27.6, "asymmetry": 0, "Vzz_axis": "along c", "contact_hyperfine_field_T": null}}}, "ground_state": {"method": "r²SCAN", "program": "dft", "energy_above_hull_meV_per_atom": 0, "magnetic_order": "ferromagnetic", "kind_of_order_is_decided_in_this_method": false}, "notes_on_the_results": {"notes": ["The parameters are for atoms at rest. Velocities are for the γ ray of 77.3 keV. The splitting has the sign of eQVzz, for the ground level's tabulated quadrupole moment Q of +547 mb (Stone, IAEA, INDC(NDS)-0833, 2021).", "At Au the isomer shift comes out as +3.93 mm/s.", "At Au the calculation gives a contact hyperfine field of −64.0 T, counted as positive along the crystal's net spin moment.", "By Löwdin's projections in the DFT code, Au's d orbitals hold 9.54 electrons, and dxy + dx²−y² − (dxz + dyz)/2 − dz² is +0.02, with z along the axis of Vzz. These counts move charge from anions to cations, so they compare only between sites with like neighbours, and to about 0.03 electron. A positive imbalance makes Vzz more positive, but uneven p orbitals, which aren't counted, often outweigh it.", "The isomer shift is against a source in Pt, from the density at the nucleus by a straight line that is fitted to the measured shifts of 12 sites. It misses those by nearly a fifth of their range, so the shift isn't given as a value.", "The remaining notes are on the crystal's structure and ground state.", "The magnetic order is undecided, since the lowest states are too close to rank with confidence."]}, "run_times": {"this_property": ["r²SCAN single point with electric field gradients (4 atoms, 14,112 k-points, spin-polarised): 1.8 min on 16 vCPUs (Intel Xeon).", "r²SCAN single point with electric field gradients on a coarser k-mesh as a check (4 atoms, 5,200 k-points, spin-polarised): 2.4 min on 4 vCPUs (Intel Xeon).", "r²SCAN single point (4 atoms, 2,880 k-points, spin-polarised): 76 s on 4 vCPUs (AMD EPYC).", "Together these used 43 vCPU-minutes."]}}